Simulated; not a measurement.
{"formula": "Fe5Rh6Zn", "space_group": "Immm", "property": "orbital make-up of the electronic states", "method": {"name": "r²SCAN, with Löwdin's projections of the states", "program": "our DFT code", "known_error": "In our tests on 61 crystals, our DFT code and VASP agreed within 0.05 eV on a centre and 1 point on a share nine times in ten, but another choice of orbitals often changes a share by 10 to 60% of itself, and typically moves a centre by 0.1 eV, or by 0.3 for an early metal's d and 0.7 for a metal's p."}, "notes": ["Our DFT code projects the states on free atoms' orbitals, made orthogonal by Löwdin's method, and our own script averages over energy, so counts and shares are approximate.", "A shell's centre is the mean energy of the middle 80% of its filled states, over all its element's atoms, and its marks are the means around their 10% and 90% points. Its count includes its share of the bonds, so a formally empty shell has one too.", "In our tests against measurement (in arXiv:1505.05245 and arXiv:2007.11150), r²SCAN put the d states of Zn and Cd 1.6 to 3.2 eV too high.", "Energies are from the Fermi level, and states are counted down to −12 eV, or −17 for Zn 3d. A shell may have gaps between its marks, so its centre is a mean and needn't be a level. Weight in a distant band can pull a mark far out, and the centre too.", "Densities of states are of both spins, and are converged to about 5%, except beside narrow peaks and in dips. Those at the Fermi level are averaged over about 0.1 eV, so beside a steep edge they take in its tail.", "The rest of the states lies in shells that aren't named, such as most elements' outer s, or in no orbital, as between the atoms. Most metals' empty p shells aren't projected on, so their neighbours' counts and shares take in part of that weight.", "The remaining notes are on the crystal's structure and ground state.", "r²SCAN puts the magnetic metals Cr, Fe and Co too low in energy beside many of their compounds, so one that has been made can seem unstable, most of all where that element is among its competing phases.", "r²SCAN can give a metal moments that are too large, or that the real one lacks, and can choose the wrong order."], "caution": "The crystal's structure or ground state is in some doubt; see the notes after the results.", "structure": {"cell": {"a": 4.237, "b": 5.972, "c": 12.701}, "sites": [["Fe", "2a", 0, 0, 0], ["Fe", "4i", 0, 0, 0.3346], ["Fe", "4j", 0.5, 0, 0.1664], ["Rh", "4h", 0, 0.2533, 0.5], ["Rh", "8l", 0, 0.2483, 0.1684], ["Zn", "2d", 0.5, 0, 0.5]], "relaxed_in": "r²SCAN", "starting_structure": "a calculated one from the Alexandria database"}, "values": {"filled_shells": {"Fe 3d": {"electrons_per_atom": 6.4, "centre_eV": -4.1, "lower_mark_eV": -5.9, "upper_mark_eV": -1.7}, "Rh 4d": {"electrons_per_atom": 8.4, "centre_eV": -3.18, "lower_mark_eV": -5.6, "upper_mark_eV": -1.4}, "Zn 3d": {"electrons_per_atom": 10.0, "centre_eV": -7.34, "lower_mark_eV": -7.4, "upper_mark_eV": -6.3}}, "states_at_the_fermi_level_per_eV_per_atom": 0.54, "mean_states_per_eV_per_atom_in_ranges_from_the_fermi_level": {"−1.5 to 0 eV": 0.57, "−0.3 to 0 eV": 0.27, "0 to 0.3 eV": 0.82, "0 to 1.5 eV": 1.17}, "shares_at_the_fermi_level_percent": {"Fe 3d": 72, "Rh 4d": 18, "the rest": 10}, "states_at_the_fermi_level_per_eV_per_atom_of_its_element": {"Fe 3d": 0.94, "Rh 4d": 0.19, "Zn 3d": 0.006}}, "ground_state": {"method": "r²SCAN", "program": "our DFT code", "energy_above_hull_meV_per_atom": 3, "magnetic_order": "ferromagnetic"}, "notes_on_the_results": {"notes": ["Within 1.5 eV of the Fermi level the density of states, per eV and atom and averaged over about 0.1 eV, is highest (1.46) at −1.35 eV. Within 1.5 eV of the Fermi level it is lowest (0.11) at −0.45 eV.", "The remaining notes are on the crystal's structure and ground state.", "The ground state leaves out spin–orbit coupling, which is strong on Rh, and can change or remove the moments, and with them the order and any gap."]}, "run_times": {"this_property": ["Our DFT code, r²SCAN single point with density of states (12 atoms, 9×9×9 k-mesh, 16×16×16 k-mesh for the density of states, spin-polarised): 2.7 min on 16 vCPUs (AMD EPYC)."]}}